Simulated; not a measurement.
{"material": "amorphous SiO₂/largely crystalline HfO₂ with an oxide layer of 75% La and 25% Lu", "family": "dipole layers between amorphous silica and largely crystalline hafnia", "design": {"dopant": "Lu", "codopant": "La", "share": 75}, "added_cations_1e14_per_cm2": {"La": 5.44, "Lu": 1.81}, "method": "Learned potentials made this structure. NEP89 quenched the two films, and PET-MAD relaxed them, and then, with every mass set to 25 u, melted the middle of the stack at 5000 K, held it at 3200 K for 4.5 ps, cooled it to 1400 K in 9 ps and then to 100 K, and relaxed it. r²SCAN at 500 eV (PAW, Γ point, dipole correction) then relaxed it for up to 12 steps, towards 0.12 eV/Å. Atoms tagged 0 stayed where the potentials put them, and those tagged 2 moved as one body. The undoped stacks' and crystalline oxides' values were calculated beforehand in the DFT code, with the same PAW files. A threshold shift is the vacuum step of a blank, which is the same stack with a layer of HfO₂, less this stack's.", "check_against_measurements": "This method missed its check: for six elements, differences between mean shifts were 0.32 V off, where 0.25 was allowed and predicting no change gives 0.44. That supports a large change's direction, and not its size. The other quantities are unchecked. No measured shift was compared for Lu.", "limits": "There is no silicon channel, gate metal or fixed charge, and the layer was put at the interface by hand. The potentials have no explicit long-range electrostatics. PET-MAD's energies favour large dipoles more than r²SCAN's do, so it probably exaggerates differences between layers. The slab's free faces can set its gap. The melt's height is fixed by an assumed volume for each oxide, which the added thickness mostly repeats.", "note": "This is one small glass. Its step scatters from glass to glass by 0.6 to 1.2 V, depending on the layer, so only the mean of many is a prediction. A state's shares are as the DFT code divides it among the atoms, and another division would give other shares.", "zero_of_the_shifts": "The blank only adds HfO₂ to HfO₂, which should shift nothing, yet its vacuum step lies 0.26 ± 0.05 V from that of the stack with no layer, for an unknown cause. So the zero of these shifts is unsure by about that much, and those from the blank were mostly more negative than the measured ones.", "threshold_shift_of_all_cells_V": {"mean": -0.518, "standard_error": 0.065, "cells": 128, "mean_from_the_stack_with_no_layer": -0.254}, "r2SCAN": {"vacuum_step_hafnia_less_silica_eV": -1.184, "slab_gap_eV": 4.24, "highest_filled_state_shares": {"O": 0.94, "Si": 0.01, "Hf": 0.02, "La": 0.03, "Lu": 0.01}, "lowest_empty_state_shares": {"O": 0.4, "Si": 0.0, "Hf": 0.58, "La": 0.02, "Lu": 0.0}, "threshold_shift_V": -0.606, "largest_force_left_eV_per_angstrom": 0.105, "dopants": {"La": {"effective_coordination_number": 5.55, "oxygen_bond_angstrom": 2.451, "share_of_its_oxygens_on_Si": 0.44, "share_of_its_oxygens_on_Hf": 0.59}, "Lu": {"effective_coordination_number": 4.32, "oxygen_bond_angstrom": 2.135, "share_of_its_oxygens_on_Si": 0.6, "share_of_its_oxygens_on_Hf": 0.4}}, "Si_O_Si_bridges": 41, "oxygens_on_one_Si": 14, "O_O_bonds": 0}, "structure_from_the_learned_potentials": {"cell_angstrom": [10.5, 10.5, 30.0], "elements": "O O Si O Si O Si O O O O Si O Si O O Si O O O O O O Si O O O O Si O O O Si Si Si O O Si O O Si O Si O O Si Si O O Si O Si Si O Si Si O O O O O O O O O O O Si O O Si Si Hf O O Hf O Hf Hf O O O O O O Hf O Hf O O O O O Hf Hf O Hf Hf O O Hf Hf O O Hf Hf Hf O O Hf O Hf O O O O O O Hf Hf O O O Hf O Hf O O O O O O O O O O O O Hf O O O Hf Hf La O La O O O La O La O O Lu O La O O O La Lu O", "tags": "11100011000100101010111111001111011110100100110001010000101110011011010122222211221222221121222212211121121121211122221212121121112111112112112111111111111111111111", "positions_angstrom": [[6.818, 3.294, 10.967], [2.871, 5.05, 10.496], [1.434, 5.821, 10.717], [10.055, 2.446, 9.294], [4.059, 4.326, 6.344], [10.076, 6.903, 8.136], [5.22, 5.702, 13.805], [7.694, 8.47, 12.08], [9.13, 8.247, 6.257], [6.52, 6.773, 8.099], [8.006, 0.011, 6.189], [5.114, 9.555, 14.866], [5.602, 4.932, 6.278], [1.937, 6.441, 6.036], [1.402, 7.281, 10.046], [5.473, 0.71, 6.926], [5.471, 4.609, 16.327], [7.048, 4.171, 8.331], [5.802, 6.887, 12.895], [9.766, 10.467, 8.042], [8.921, 0.156, 10.457], [5.793, 7.881, 10.412], [5.08, 0.334, 15.911], [3.209, 1.657, 9.789], [4.253, 2.898, 9.843], [0.448, 4.758, 9.979], [3.003, 5.303, 5.498], [2.064, 6.485, 7.661], [8.857, 9.053, 11.001], [6.247, 6.536, 18.767], [1.852, 2.373, 10.288], [3.668, 5.724, 14.209], [3.913, 1.186, 6.77], [6.715, 7.248, 11.624], [6.729, 4.604, 9.988], [4.543, 9.968, 13.348], [7.363, 5.843, 10.921], [9.46, 9.825, 6.552], [5.24, 5.202, 9.798], [7.665, 1.368, 8.384], [1.809, 9.397, 6.293], [5.392, 4.337, 12.914], [6.841, 5.403, 7.275], [6.835, 9.361, 8.302], [8.336, 8.105, 9.742], [0.444, 3.18, 10.409], [6.793, 7.977, 9.158], [0.389, 10.054, 5.768], [3.007, 0.001, 6.061], [3.901, 0.694, 12.542], [3.948, 2.685, 6.052], [3.914, 4.425, 9.402], [1.074, 7.456, 8.496], [0.328, 6.162, 5.731], [9.141, 1.09, 9.058], [9.542, 6.713, 6.609], [2.525, 1.158, 13.353], [3.537, 4.511, 7.825], [3.57, 0.53, 10.922], [4.914, 1.968, 12.538], [1.01, 3.886, 14.696], [3.166, 1.264, 8.216], [1.465, 8.93, 7.856], [7.372, 2.487, 13.464], [4.197, 8.34, 15.463], [2.218, 7.992, 5.531], [10.193, 8.662, 11.77], [6.208, 2.979, 12.477], [8.254, 5.712, 6.496], [0.158, 3.203, 11.976], [6.946, 0.243, 7.432], [1.366, 0.368, 14.377], [9.834, 8.817, 24.065], [2.831, 2.32, 22.496], [8.08, 4.724, 24.491], [8.083, 0.91, 22.976], [9.829, 2.322, 22.493], [4.582, 0.91, 22.979], [4.632, 5.297, 19.143], [8.088, 1.094, 20.84], [2.831, 7.568, 22.48], [1.082, 9.962, 24.497], [5.921, 4.158, 20.083], [8.086, 9.966, 24.497], [9.833, 5.04, 22.677], [6.333, 8.819, 24.069], [6.331, 10.295, 22.687], [1.084, 6.156, 22.959], [6.479, 4.194, 17.513], [8.409, 3.444, 19.729], [4.579, 9.965, 24.502], [7.935, 6.395, 20.734], [9.838, 7.568, 22.477], [2.833, 3.573, 24.078], [6.332, 3.576, 24.073], [8.08, 2.28, 24.448], [2.678, 2.195, 20.316], [9.831, 3.574, 24.075], [9.834, 10.294, 22.681], [2.77, 6.449, 18.802], [9.8, 7.724, 20.271], [3.053, 7.173, 16.569], [4.584, 2.278, 24.453], [8.615, 5.848, 17.125], [6.479, 2.323, 20.33], [1.083, 0.909, 22.975], [1.214, 5.115, 19.256], [9.841, 0.991, 18.808], [1.082, 7.52, 24.435], [2.769, 7.862, 20.345], [1.083, 4.718, 24.493], [10.124, 5.182, 15.918], [0.829, 4.341, 17.448], [4.796, 3.246, 15.783], [6.332, 5.041, 22.671], [8.085, 7.526, 24.43], [6.328, 2.321, 22.492], [2.834, 5.038, 22.679], [6.342, 7.903, 20.306], [8.083, 6.159, 22.957], [6.517, 9.047, 18.534], [4.584, 4.722, 24.493], [4.505, 6.412, 20.811], [2.832, 8.817, 24.067], [1.208, 6.42, 20.896], [8.128, 10.273, 18.868], [1.078, 2.275, 24.45], [1.049, 8.83, 20.027], [8.25, 10.466, 16.812], [1.305, 6.678, 15.973], [6.334, 7.571, 22.478], [4.595, 1.45, 20.67], [1.109, 1.058, 20.904], [2.592, 1.247, 18.533], [8.116, 8.944, 20.549], [4.485, 8.934, 20.275], [4.586, 7.525, 24.43], [0.932, 3.502, 20.357], [7.896, 5.234, 18.924], [2.832, 10.293, 22.684], [9.889, 5.956, 19.242], [4.25, 5.487, 17.027], [4.583, 6.157, 22.958], [9.872, 2.177, 20.383], [0.853, 10.003, 17.796], [6.13, 5.573, 15.173], [7.14, 1.828, 16.104], [10.403, 0.914, 14.027], [9.434, 8.645, 18.391], [3.152, 3.84, 19.134], [2.52, 2.896, 16.676], [2.849, 8.76, 17.828], [4.592, 10.326, 18.251], [6.629, 9.053, 14.81], [9.488, 6.749, 14.704], [0.432, 7.666, 13.441], [6.595, 1.312, 18.58], [7.971, 8.009, 16.213], [1.435, 9.27, 14.325], [8.968, 3.528, 15.573], [1.735, 0.873, 15.901], [2.518, 3.99, 13.085], [9.571, 2.72, 13.713], [1.302, 5.971, 12.31]]}, "structure_after_r2SCAN": {"cell_angstrom": [10.5, 10.5, 30.0], "elements": "O O Si O Si O Si O O O O Si O Si O O Si O O O O O O Si O O O O Si O O O Si Si Si O O Si O O Si O Si O O Si Si O O Si O Si Si O Si Si O O O O O O O O O O O Si O O Si Si Hf O O Hf O Hf Hf O O O O O O Hf O Hf O O O O O Hf Hf O Hf Hf O O Hf Hf O O Hf Hf Hf O O Hf O Hf O O O O O O Hf Hf O O O Hf O Hf O O O O O O O O O O O O Hf O O O Hf Hf La O La O O O La O La O O Lu O La O O O La Lu O", "tags": "11100011000100101010111111001111011110100100110001010000101110011011010122222211221222221121222212211121121121211122221212121121112111112112112111111111111111111111", "positions_angstrom": [[6.835, 3.255, 10.896], [2.878, 5.056, 10.478], [1.438, 5.828, 10.677], [10.055, 2.446, 9.294], [4.059, 4.326, 6.344], [10.076, 6.903, 8.136], [5.193, 5.661, 13.658], [7.73, 8.455, 12.052], [9.13, 8.247, 6.257], [6.52, 6.773, 8.099], [8.006, 0.011, 6.189], [5.09, 9.522, 14.72], [5.602, 4.932, 6.278], [1.937, 6.441, 6.036], [1.43, 7.299, 10.037], [5.473, 0.71, 6.926], [5.371, 4.538, 16.13], [7.048, 4.171, 8.331], [5.816, 6.867, 12.824], [9.766, 10.467, 8.042], [8.922, 0.153, 10.448], [5.802, 7.879, 10.407], [5.054, 0.345, 15.696], [3.214, 1.67, 9.769], [4.27, 2.899, 9.836], [0.473, 4.783, 9.886], [3.003, 5.303, 5.498], [2.064, 6.485, 7.661], [8.885, 9.043, 10.98], [6.159, 6.486, 18.518], [1.873, 2.416, 10.261], [3.638, 5.738, 14.029], [3.913, 1.186, 6.77], [6.755, 7.238, 11.588], [6.738, 4.598, 9.969], [4.46, 9.867, 13.218], [7.4, 5.826, 10.888], [9.46, 9.825, 6.552], [5.25, 5.206, 9.803], [7.665, 1.368, 8.384], [1.809, 9.397, 6.293], [5.37, 4.29, 12.779], [6.841, 5.403, 7.275], [6.835, 9.361, 8.302], [8.343, 8.102, 9.721], [0.463, 3.217, 10.346], [6.793, 7.977, 9.158], [0.389, 10.054, 5.768], [3.007, 0.001, 6.061], [3.881, 0.642, 12.447], [3.948, 2.685, 6.052], [3.929, 4.428, 9.398], [1.074, 7.456, 8.496], [0.328, 6.162, 5.731], [9.141, 1.09, 9.058], [9.542, 6.713, 6.609], [2.511, 1.138, 13.238], [3.537, 4.511, 7.825], [3.544, 0.489, 10.839], [4.925, 1.887, 12.454], [0.963, 3.821, 14.559], [3.166, 1.264, 8.216], [1.465, 8.93, 7.856], [7.351, 2.44, 13.371], [4.226, 8.341, 15.461], [2.218, 7.992, 5.531], [10.237, 8.646, 11.712], [6.189, 2.924, 12.381], [8.254, 5.712, 6.496], [0.156, 3.257, 11.899], [6.946, 0.243, 7.432], [1.332, 0.345, 14.21], [9.74, 8.814, 23.822], [2.737, 2.317, 22.253], [7.986, 4.721, 24.249], [7.989, 0.907, 22.734], [9.735, 2.319, 22.25], [4.488, 0.907, 22.737], [4.55, 5.258, 18.942], [7.99, 1.062, 20.608], [2.737, 7.565, 22.237], [0.988, 9.959, 24.254], [5.866, 4.137, 19.862], [7.992, 9.963, 24.255], [9.739, 5.037, 22.434], [6.239, 8.816, 23.826], [6.237, 10.292, 22.445], [0.99, 6.152, 22.717], [6.382, 4.081, 17.293], [8.311, 3.374, 19.469], [4.485, 9.962, 24.26], [7.83, 6.369, 20.507], [9.744, 7.565, 22.234], [2.739, 3.57, 23.835], [6.238, 3.573, 23.83], [7.986, 2.277, 24.206], [2.587, 2.151, 20.082], [9.737, 3.571, 23.832], [9.74, 10.291, 22.438], [2.689, 6.406, 18.555], [9.708, 7.698, 20.037], [2.974, 7.132, 16.409], [4.49, 2.275, 24.21], [8.542, 5.777, 16.947], [6.388, 2.287, 20.093], [0.988, 0.906, 22.732], [1.131, 5.09, 19.07], [9.751, 0.946, 18.595], [0.988, 7.516, 24.193], [2.668, 7.867, 20.067], [0.989, 4.715, 24.25], [10.03, 5.133, 15.738], [0.766, 4.393, 17.245], [4.648, 3.228, 15.528], [6.238, 5.038, 22.429], [7.991, 7.523, 24.188], [6.234, 2.318, 22.25], [2.74, 5.035, 22.436], [6.249, 7.866, 20.061], [7.989, 6.156, 22.715], [6.445, 8.992, 18.284], [4.49, 4.719, 24.251], [4.41, 6.394, 20.575], [2.738, 8.814, 23.825], [1.144, 6.42, 20.656], [8.033, 10.24, 18.649], [0.984, 2.272, 24.207], [0.931, 8.826, 19.838], [8.22, 10.423, 16.61], [1.264, 6.694, 15.681], [6.24, 7.568, 22.236], [4.508, 1.423, 20.434], [1.013, 1.034, 20.671], [2.511, 1.205, 18.313], [8.023, 8.917, 20.323], [4.412, 8.904, 20.028], [4.492, 7.522, 24.188], [0.831, 3.459, 20.116], [7.8, 5.176, 18.726], [2.738, 10.29, 22.441], [9.792, 5.896, 19.074], [4.162, 5.428, 16.826], [4.489, 6.154, 22.716], [9.779, 2.14, 20.154], [0.743, 9.987, 17.558], [6.089, 5.51, 15.027], [7.085, 1.797, 15.923], [10.372, 0.82, 13.764], [9.349, 8.586, 18.166], [3.068, 3.812, 18.95], [2.427, 2.9, 16.5], [2.709, 8.705, 17.715], [4.503, 10.269, 17.998], [6.599, 9.039, 14.596], [9.39, 6.706, 14.556], [0.444, 7.608, 13.419], [6.5, 1.248, 18.358], [7.862, 7.945, 16.038], [1.471, 9.252, 14.256], [8.928, 3.46, 15.431], [1.608, 0.901, 15.727], [2.524, 3.947, 12.982], [9.565, 2.665, 13.574], [1.261, 5.936, 12.26]]}, "run_times": ["melt and quench of 2 cells with the learned potential PET-MAD, 64 runs (164 atoms): 2,238 to 6,788 s each on 4 vCPUs (AMD EPYC, Intel Xeon).", "r²SCAN relaxation, 128 runs (164 atoms): 142 to 1,430 s each on 16 vCPUs (AMD EPYC, Intel Xeon).", "HSE06 single point, 4 runs (164 atoms): 454 to 847 s each on 16 vCPUs (AMD EPYC, Intel Xeon)."]}